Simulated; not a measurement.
{"fragment": "Ti(HCl)(NH2)", "formula": "TiH3NCl", "face": "TiN(100)", "about": "Part of a network of reactions for the thermal atomic layer deposition of TiN on itself. The slab was cut from the crystal at rev-vdW-DF2's lattice (a = 4.230 Å), and is 6.4 Å thick, with its lowest 50% of atoms held and N and Ti outermost. In rev-vdW-DF2 it had the lowest surface energy of 6 endings with the film's own formula, of 6 low-index faces that aren't polar, each in its smallest cell. In rev-vdW-DF2's tests of this slab with Cl, CO and an adatom, a finer k-mesh than the energies' moved an energy of adsorption by up to 0.03 eV (1.4%), a wider cell (where the site was the same) by 0.010 eV (0.5%), and more held layers by 0.12 eV (6.2%), where the percentages are of those energies' mean size. Its low work function can bring the program's warning of density in the vacuum, but 7.5 Å more vacuum moved the energies of NH₃, NH₂ and Br by under 0.001 eV (0.1% of their binding). Vibrations are taken on a rigid slab, so by the reduced mass the stretch of a bond to one of its N, other than H's, can be a quarter or more too low.", "method": "Plane-wave PAW DFT. rev-vdW-DF2 made the structures and vibrations, from starts that learned potentials proposed, and r²SCAN+rVV10, optB88-vdW and RPBE are single points on those structures. optB88-vdW is close kin to rev-vdW-DF2, so their agreement shows little, and RPBE has no dispersion, so it binds large fragments too weakly. A star marks what is adsorbed. Each fragment is alone in its cell on a clean face, where a film that grows is crowded and rough. Energies are electronic, with no zero-point energy unless they say so. The slab is Ti48N48, with its lowest 48 atoms held, in a cell of 1.07 nm² by 25 Å, with a dipole correction. Its k-mesh is 2×2 shifted for structures and 3×3 for energies, which are extrapolated from a Gaussian smearing of 0.2 eV. Each energy had a search for lower electronic states. rev-vdW-DF2's also tested for a magnet, and the other methods have spin only where it found one. Free molecules and solids were relaxed in rev-vdW-DF2 too, in cells and meshes of their own, and each method has one cutoff for them and the slab. Atoms count as bonded within 1.22 times the sum of their covalent radii plus 0.1 Å, and hollows of different stacking aren't told apart. Wavenumbers are with the slab held still, so by the reduced mass the stretch of a bond to one of its atoms is too low, by up to about half where that atom is much the lighter.", "search": "The learned potential PET-MAD relaxed 112 starts, which were made by docking it at random sites. It then tried 64 changes to the lowest. Another learned potential relaxed 144 more starts. DFT relaxed 3 of the proposed structures. Its state came from none of those searches' starts, but from a second search or a saddle's descent.", "known_errors": ["Against 9 binding energies of H, O and small molecules on Ru, Rh and Ir, derived from measurements, the mean absolute error was 0.33 eV (29% of the mean size) in rev-vdW-DF2, 0.49 (43%) in r²SCAN+rVV10, 0.33 (29%) in optB88-vdW and 0.29 (25%) in RPBE. In rev-vdW-DF2, all of them were too strong. RPBE's error is mostly that of NH₃ and two alkanes, which it binds too weakly or not at all. In rev-vdW-DF2, 7 differences between them of over 0.2 eV (0.61 on average) were 25% off, and 100% had the right sign. So rev-vdW-DF2 missed our pass mark (0.2 eV and 25%, with differences under 50% off and 85% right in sign). Trends between faces are barely tested. No measured case had a halogen, a precursor or a large ligand, or was on Mo or a compound.", "In all 26 whole reactions that were checked against tabulated enthalpies (of metal halides, carbonyls and RuO₄), all four methods put the way from the gaseous precursor to the film too far uphill, by a mean 1.6 to 1.9 eV a molecule (47% to 57% of the mean size). Their spread doesn't show this error, and how it's shared among the steps is unknown.", "A random 75 early fragments were searched again, about three times as hard and from another seed. In rev-vdW-DF2 that found a state over 0.1 eV lower (3% of a mean formation energy) in 6 of them, by at most 0.8 eV. The larger ones among them had had about 50 to 65 starts on PET-MAD, where later ones have 112."], "first_starts_that_became_something_else_on_PET-MAD": {"Ti(NH2)Cl* + H*": 80, "TiH(NH2)Cl*": 5, "Ti(NH3)Cl*": 5}, "formation_energy_eV": {"reaction": "Ti(solid) + HCl(g) + NH3(g) → Ti(HCl)(NH2)* + 0.5 H2(g)", "rev-vdW-DF2": -0.21, "r²SCAN+rVV10": -0.39, "optB88-vdW": -0.39, "RPBE": 0.78, "range": "1.17 eV, 264% of their mean size (0.18 eV without RPBE)", "signs": "differ, but only by RPBE's"}, "in_rev-vdW-DF2": {"bonded": "Ti to 1 N and 4 Ti; N to 1 Ti", "bonds_to_the_slab_Å": {"Ti1–N(s)": [1.9], "Ti1–Ti(s)": [2.83, 2.93, 2.96, 3.08], "N4–Ti(s)": [2.23]}, "own_bonds_Å": {"Ti1–Cl2": 2.39, "Cl2–H3": 1.48, "Ti1–N4": 2.02, "N4–H5": 1.03, "N4–H6": 1.02}, "bader_charge_e": 0.1, "bader_charges_e": {"Ti1": 1.14, "Cl2": -0.5, "H3": 0.06, "N4": -1.29, "H5": 0.34, "H6": 0.35}, "work_function_eV": {"clean": 3.17, "with_it": 3.23}, "d_band_centre_of_the_bonded_atoms_when_clean_eV": 0.79, "moment_of_the_cell_μB": 0.51, "largest_move_of_a_slab_atom_Å": 0.15, "wavenumbers_cm-1": "29 51 96 106 134 211 232 290 335 427 456 528 567 590 860 1450 3333 3433", "structure_Å": "Ti1 0.00 0.00 1.88; Cl2 -2.06 -0.43 3.01; H3 -2.13 0.04 4.41; N4 1.99 0.17 2.19; H5 2.30 1.04 2.64; H6 2.56 -0.60 2.55; Ti(s) -0.38 2.01 -0.08; Ti(s) 2.21 0.26 -0.03; Ti(s) -2.10 -0.61 -0.10; Ti(s) 0.47 -2.31 -0.09; N(s) 0.03 -0.15 -0.01"}, "doubts": ["Some of these results are doubtful; see the notes after them."], "notes_on_the_results": {"doubts": ["In DFT 2 of its 3 starts didn't stay whole, and the lowest of those became TiH(NH2)Cl*, so this minimum may be a high and short-lived one, whose energy is no guide to how strongly the face binds it."]}, "run_times": ["a search for a fragment's poses with the learned potential PET-MAD (102 atoms): 566 s on 16 vCPUs (AMD EPYC).", "relaxations with a learned potential, and not DFT (102 atoms): 28 s on one shared H100.", "rev-vdW-DF2 relaxation of a slab, 4 runs (96 to 102 atoms): 72 to 1,207 s each on 16 vCPUs (AMD EPYC, Intel Xeon).", "rev-vdW-DF2 single point on a slab, with a search for lower electronic states, 2 runs (96 atoms): 53 to 339 s each on 16 vCPUs (AMD EPYC, Intel Xeon).", "r²SCAN+rVV10 single point on a slab, with a search for lower electronic states (96 atoms): 141 s on 16 vCPUs (AMD EPYC).", "optB88-vdW single point on a slab, with a search for lower electronic states (96 atoms): 53 s on 16 vCPUs (AMD EPYC).", "RPBE single point on a slab, with a search for lower electronic states (96 atoms): 125 s on 16 vCPUs (Intel Xeon).", "rev-vdW-DF2 single point on a slab, with a search for lower electronic states (102 atoms): 575 s on 32 vCPUs (Intel Xeon).", "rev-vdW-DF2 force constants of an adsorbate by finite differences in the DFT code (102 atoms): 1,014 s on 16 vCPUs (AMD EPYC).", "r²SCAN+rVV10 single point on a slab, with a search for lower electronic states (102 atoms): 602 s on 32 vCPUs (Intel Xeon).", "optB88-vdW single point on a slab, with a search for lower electronic states (102 atoms): 507 s on 32 vCPUs (Intel Xeon).", "RPBE single point on a slab, with a search for lower electronic states (102 atoms): 600 s on 32 vCPUs (Intel Xeon)."]}